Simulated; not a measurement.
{"formula": "Hf2CoRhSb2", "space_group": "Pm", "property": "band gap", "method": {"name": "HSE06, without phonons or spin–orbit coupling, but for the values that name the coupling", "program": "dft", "known_error": "In our tests on eight compounds of Cr, Fe, Co or Ni without moments, HSE06's gap was always wider than the measured one, by 0.5 to 2.3 eV, about as much as it lay above plain r²SCAN's."}, "notes": ["In our tests on eight semiconductors of Ru or Ir, HSE06's gaps were 0.3 eV wider than measured on average, and r²SCAN's were the nearer in six.", "The change that spin–orbit coupling makes to the gap is from HSE06 made self-consistent with it.", "Coordinates of k are in the reciprocal axes of the conventional cell.", "The remaining notes are on the crystal's structure and ground state.", "r²SCAN puts the magnetic metals Cr, Fe and Co too low in energy beside many of their compounds, so one that has been made can seem unstable, most of all where that element is among its competing phases."], "values": {"band_gap_eV": 1.15, "gap_type": "indirect", "valence_top_at": "Γ", "conduction_bottom_at": "zone-boundary point k = (0.5, 0.5, −0.5)", "least_direct_gap_eV": 1.27, "least_direct_gap_at": "Γ", "band_gap_with_spin_orbit_eV": 1.14, "least_direct_gap_with_spin_orbit_eV": 1.26}, "structure": {"cell": {"a": 7.542, "b": 4.346, "c": 14.427, "beta": 99.87}, "sites": [["Hf", "1a", 0, 0, 0], ["Hf", "1a", 0.2437, 0, 0.7507], ["Hf", "1a", 0.4927, 0, 0.5021], ["Hf", "1a", 0.7469, 0, 0.2442], ["Hf", "1b", 0.0043, 0.5, 0.5034], ["Hf", "1b", 0.2463, 0.5, 0.2444], ["Hf", "1b", 0.5009, 0.5, 0.0029], ["Hf", "1b", 0.7574, 0.5, 0.7548], ["Co", "1a", 0.186, 0, 0.565], ["Co", "1a", 0.6872, 0, 0.062], ["Co", "1a", 0.9397, 0, 0.8154], ["Co", "1b", 0.1864, 0.5, 0.0612], ["Rh", "1a", 0.4334, 0, 0.3096], ["Rh", "1b", 0.4369, 0.5, 0.8145], ["Rh", "1b", 0.6868, 0.5, 0.5657], ["Rh", "1b", 0.9363, 0.5, 0.3101], ["Sb", "1a", 0.1237, 0, 0.3797], ["Sb", "1a", 0.3715, 0, 0.1191], ["Sb", "1a", 0.633, 0, 0.8787], ["Sb", "1a", 0.8815, 0, 0.6297], ["Sb", "1b", 0.1202, 0.5, 0.8782], ["Sb", "1b", 0.3669, 0.5, 0.6253], ["Sb", "1b", 0.6241, 0.5, 0.3756], ["Sb", "1b", 0.8733, 0.5, 0.1193]], "relaxed_in": "r²SCAN", "starting_structure": "a calculated one from the Open Quantum Materials Database"}, "ground_state": {"method": "r²SCAN", "program": "dft", "energy_above_hull_meV_per_atom": 13, "band_gap_eV": 0.95, "band_gap_with_spin_orbit_eV": 0.94, "magnetic_order": "none"}, "run_times": {"this_property": ["HSE06 single point with band energies (24 atoms, 36 k-points, bands at 2 k-points): 2.9 min on 32 vCPUs (Intel Xeon).", "HSE06 single point with band energies (24 atoms, 8 k-points, bands at 1 k-point): 63 s on 16 vCPUs (Intel Xeon).", "HSE06+SOC single point with band energies (24 atoms, 8 k-points, bands at 1 k-point): 6.6 min on 32 vCPUs (Intel Xeon).", "Together these used 5.3 vCPU-hours."]}}